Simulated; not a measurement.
{"formula": "Ni6GeSb", "space_group": "P4/mmm", "property": "plasma frequency and Fermi velocity", "method": {"name": "r²SCAN", "program": "The DFT code and BoltzTraP2 26.3.1", "known_error": "In our tests on 28 metals, its plasma frequencies missed the measured ones by 13% in the median and were mostly too high, most of all in the magnets Fe and FeSn, at 1.7 and 2.6 times the measured."}, "notes": ["BoltzTraP2 interpolated the bands from 216 irreducible k-points. The sums over the Fermi surface are at 300 K, without spin–orbit coupling. The plasma frequency is Drude's, unscreened. All electrons are taken to have one mean free path λ, which isn't calculated. Correlations that make electrons heavier are left out."], "values": {"plasma_frequency_eV": 3.08, "rms_fermi_velocity_1e5_m_per_s": 3.11, "resistivity_times_mean_free_path_1e-16_ohm_m2": 17.2, "lowest_plasma_frequency_eV": 2.76, "highest_plasma_frequency_eV": 3.23, "resistivity_times_mean_free_path_along_best_axis_1e-16_ohm_m2": 15.7, "resistivity_times_mean_free_path_along_worst_axis_1e-16_ohm_m2": 21.3}, "structure": {"cell": {"a": 3.623, "c": 7.19}, "sites": [["Ni", "1a", 0, 0, 0], ["Ni", "1b", 0, 0, 0.5], ["Ni", "4i", 0, 0.5, 0.2382], ["Ge", "1c", 0.5, 0.5, 0], ["Sb", "1d", 0.5, 0.5, 0.5]], "relaxed_in": "r²SCAN", "starting_structure": "a calculated one from the Alexandria database"}, "ground_state": {"method": "r²SCAN", "program": "dft", "energy_above_hull_meV_per_atom": 24, "magnetic_order": "none"}, "notes_on_the_results": {"notes": ["The plasma frequency is 3.23 eV in the ab plane and 2.76 along c, with a root mean square of 3.08. On their own k-mesh, these sums have 0.44 states per eV and atom at the Fermi level.", "The resistivity times λ is 15.7 × 10⁻¹⁶ Ω m² in the ab plane and 21.3 along c, with a harmonic mean of 17.2."]}, "run_times": {"this_property": ["r²SCAN single point with band energies, 2 runs (8 atoms, 486 k-points): 16 s (bands at 90 k-points) and 24 s (bands at 216 k-points) on 4 vCPUs (AMD EPYC).", "r²SCAN single point with band energies (8 atoms, 486 k-points, bands at 320 k-points): 12 s on 16 vCPUs (AMD EPYC).", "BoltzTraP2, band interpolation and Boltzmann transport, 2 runs (8 atoms, 7 bands): 6 s (90 irreducible k-points) and 6 s (216 irreducible k-points) on 4 vCPUs (Intel Xeon).", "Together these used 6.7 vCPU-minutes."]}}